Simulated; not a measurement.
{"formula": "V6Mn5Ni", "space_group": "Immm", "property": "orbital make-up of the electronic states", "method": {"name": "r²SCAN, with Löwdin's projections of the states", "program": "our DFT code", "known_error": "In our tests on 61 crystals, our DFT code and VASP agreed within 0.05 eV on a centre and 1 point on a share nine times in ten, but another choice of orbitals often changes a share by 10 to 60% of itself, and typically moves a centre by 0.1 eV, or by 0.3 for an early metal's d and 0.7 for a metal's p."}, "notes": ["Our DFT code projects the states on free atoms' orbitals, made orthogonal by Löwdin's method, and our own script averages over energy, so counts and shares are approximate.", "A shell's centre is the mean energy of the middle 80% of its filled states, over all its element's atoms, and its marks are the means around their 10% and 90% points. Its count includes its share of the bonds, so a formally empty shell has one too.", "Energies are from the Fermi level, and states are counted down to −12 eV, or −17 for V 3d. A shell may have gaps between its marks, so its centre is a mean and needn't be a level. Weight in a distant band can pull a mark far out, and the centre too.", "Densities of states are of both spins, and are converged to about 5%, except beside narrow peaks and in dips. Those at the Fermi level are averaged over about 0.1 eV, so beside a steep edge they take in its tail.", "The rest of the states lies in shells that aren't named, such as most elements' outer s, or in no orbital, as between the atoms. Most metals' empty p shells aren't projected on, so their neighbours' counts and shares take in part of that weight.", "The remaining notes are on the crystal's structure and ground state.", "r²SCAN can give a metal moments that are too large, or that the real one lacks, and can choose the wrong order.", "r²SCAN's large moments on V made several metals' volumes over 5% too large in our tests."], "structure": {"cell": {"a": 4.185, "b": 5.935, "c": 12.575}, "sites": [["V", "4g", 0, 0.2498, 0], ["V", "8l", 0, 0.2493, 0.334], ["Mn", "2b", 0, 0.5, 0.5], ["Mn", "4i", 0, 0, 0.1673], ["Mn", "4j", 0.5, 0, 0.3359], ["Ni", "2c", 0.5, 0.5, 0]], "relaxed_in": "r²SCAN", "starting_structure": "a calculated one from the Alexandria database"}, "values": {"filled_shells": {"V 3d": {"electrons_per_atom": 3.9, "centre_eV": -2.05, "lower_mark_eV": -3.9, "upper_mark_eV": -0.6}, "Mn 3d": {"electrons_per_atom": 5.8, "centre_eV": -2.53, "lower_mark_eV": -3.8, "upper_mark_eV": -1.1}, "Ni 3d": {"electrons_per_atom": 8.7, "centre_eV": -2.65, "lower_mark_eV": -3.8, "upper_mark_eV": -1.3}}, "states_at_the_fermi_level_per_eV_per_atom": 0.63, "mean_states_per_eV_per_atom_in_ranges_from_the_fermi_level": {"−1.5 to 0 eV": 0.95, "−0.3 to 0 eV": 0.6, "0 to 0.3 eV": 0.6, "0 to 1.5 eV": 0.91}, "shares_at_the_fermi_level_percent": {"V 3d": 42, "Mn 3d": 29, "Ni 3d": 9, "the rest": 20}, "states_at_the_fermi_level_per_eV_per_atom_of_its_element": {"V 3d": 0.53, "Mn 3d": 0.44, "Ni 3d": 0.65}}, "ground_state": {"method": "r²SCAN", "program": "our DFT code", "energy_above_hull_meV_per_atom": 46, "magnetic_order": "ferrimagnetic"}, "notes_on_the_results": {"notes": ["Within 1.5 eV of the Fermi level the density of states, per eV and atom and averaged over about 0.1 eV, is highest (1.72) at +1.45 eV. Within 1.5 eV of the Fermi level it is lowest (0.57) at −0.30 eV."]}, "run_times": {"this_property": ["Our DFT code, r²SCAN single point with density of states (12 atoms, 9×9×9 k-mesh, 17×17×17 k-mesh for the density of states, spin-polarised): 2.5 min on 16 vCPUs (AMD EPYC)."]}}